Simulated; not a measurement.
{"formula": "Zr2Rh4Ir2B", "space_group": "I4/mmm", "property": "optical response and colour of a metal", "method": {"name": "r²SCAN", "program": "dft", "known_error": "In our tests on 21 metals, its reflectance near 633 nm missed the measured one by 4 percentage points in the median, but by 19 to 28 in copper, TiN and AuAl₂, and in an earlier test by 38 in VN."}, "notes": ["The spectrum is that of independent particles, without local fields or spin–orbit coupling. The free electrons' damping isn't calculated, but taken as 0.1 eV. The transitions between bands are smeared by 0.1 eV, and their lifetimes, which would smooth peaks and dips, are left out.", "A reflectance is a flat surface's at normal incidence, and the colour is that of its mirror reflection in daylight. They and ε are means over polarisations. The film is free-standing and has that mean ε, and the sunlight is AM1.5G. The sphere is far smaller than the wavelength, and a value for a range is a mean over photon energy.", "The lowest plasmon is taken as the first energy at which ε₁ rises through zero with an ε₂ under 2, or under 5 if that zero is sharp. The strongest peak of energy loss can lie far higher. Over 8 eV ε₁ often grazes zero, so the plasmon can be many eV wide, and another zero could have counted. Its energy hasn't been tested against measurement."], "values": {"unscreened_plasma_energy_of_free_electrons_eV": 4.69, "least_unscreened_plasma_energy_over_polarisations_eV": 4.59, "polarisation_of_plasmon_and_onset": "none, as they are those of the mean ε", "lowest_plasmon_eV": 23.28, "interband_onset_eV": null, "reflectance_percent": {"450 nm": 57, "550 nm": 49, "633 nm": 51, "650 nm": 51}, "permittivity_at_633_nm": {"ε1": 13, "ε2": 23}, "interband_ε2": {"0.5 eV": 35, "0.75 eV": 37, "1 eV": 31, "1.25 eV": 18, "1.5 eV": 15, "2 eV": 23, "3 eV": 27, "5 eV": 11}, "colour_CIELAB": {"L*": 76, "a*": 4, "b*": -6, "C*": 7}, "sunlight_absorbed_by_an_opaque_piece_percent": 45, "daylight_through_a_10_nm_film_percent": 20, "width_of_hyperbolic_range_eV": 0.0, "absorption_of_a_small_sphere_in_water_um2_per_um3": {"400 to 700 nm": 7.5, "700 to 1350 nm": 5.3}, "mean_interband_ε2_from_800_to_2500_nm": 28}, "structure": {"cell": {"a": 5.682, "c": 8.032}, "sites": [["Zr", "4d", 0, 0.5, 0.25], ["Rh", "8h", 0.2578, 0.2578, 0], ["Ir", "4e", 0, 0, 0.2568], ["B", "2a", 0, 0, 0]], "relaxed_in": "r²SCAN", "starting_structure": "a calculated one from the Alexandria database"}, "ground_state": {"method": "r²SCAN", "program": "dft", "energy_above_hull_meV_per_atom": 0, "magnetic_order": "none"}, "notes_on_the_results": {"notes": ["The free electrons' plasma energy is 4.69 eV (4.6 across c and 4.9 along c). The mean ε₁ first rises through zero at 1.30 eV, but with an ε₂ of 17 that is too damped to count as a plasmon. The lowest zero that is sharp, or has little loss, is the plasmon at 23.28 eV.", "Up to 8 eV, the mean ε₂ of the transitions between bands has a local peak of 32 at 2.8 eV. It is already over 1 at 0.3 eV, the lowest energy that is looked at, so no onset is given. A clear window, in which it stays under 1 just above the plasmon, is looked for only where the plasmon lies under 5 eV.", "Between 0.5 and 5 eV, a small sphere of it in water absorbs with its most prominent peak at 1.33 eV, where its cross-section for each volume is 8.0 μm² per μm³ and ε is −1.8 + 15i for the polarisation that absorbs most. By 5 eV that cross-section has risen further, to 49. The sphere's plasmon needs ε₁ near −3.5 and a small ε₂.", "From 3.40 eV to 3.56 eV, ε₁ is negative for one polarisation and positive for another, and that is the widest of several such stretches. But to count as hyperbolic it has to be larger in size than ε₂ in both, and no such range is 0.05 eV wide. Within that stretch it comes nearest at 3.50 eV, where ε is −3.2 + 29i across c and 4.6 + 35i along c."]}, "run_times": {"this_property": ["r²SCAN single point with independent-particle optics (9 atoms, 8×8×8 k-mesh, 147 bands, k·p interpolation between the k-points): 89 s on 4 vCPUs (AMD EPYC)."]}}